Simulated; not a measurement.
{"title": "A matched pair for the selective deposition of HfO₂: HfCpCl₃, with no inhibitor, on Cu(111) and on Ta₂O₅", "precursor": "HfCpCl₃ [trichloro(cyclopentadienyl)hafnium]", "series": ["Selective deposition: each precursor, with no inhibitor, on two surfaces. The first is bare Cu(111), and the second is amorphous Ta₂O₅ with 4.7 OH per nm²", "Selective deposition: HfCpCl₃ [trichloro(cyclopentadienyl)hafnium], with no inhibitor, on two surfaces. The first is bare Cu(111), and the second is each member in turn"], "method": "Plane-wave PAW DFT, on periodic slabs. Learned potentials quenched any glass and proposed the poses and paths, and r²SCAN+rVV10 refined the lowest, so it gives the structures, bond lengths and charges. The other functionals' energies are single points on those structures, with hybrids only where the slab has a gap. A lower pose or path may exist, and only a few sorts of first reaction were searched.", "known_errors": "Such calculations failed our test of whether they predict a measured selectivity. A kinetic rule, which we fixed beforehand, turned their energies into a call of growth on one surface, on the other, or with no selectivity. It was right for 22 of 50 published cases (44%), where always saying “no selectivity” is right for 25. Of the 25 selective cases it got 6 and had 3 backwards, and it called 9 of the other 25 selective. Where all the functionals agreed it was right for 19 of 38. On 24 further cases it got 11, as does that same guess. This tests the slabs, the energies and that rule together, and says nothing of any one energy's accuracy. The simpler comparisons of rates that are given here weren't tested themselves, and neither they nor the methods' agreement should be read as a forecast of whether or where a film grows. Each surface is one small, ideal patch, which is taken to stay as it is. A rate is that of the most reactive site that was found, however scarce, so a face with few such sites can seem as reactive as one with many. Steps, grain boundaries, dirt, later reactions, the precursor's decomposition in the gas and the growth of nuclei are left out, so a ratio of first steps' rates isn't a film's selectivity. This method's transition states missed our check against measurements: r²SCAN+rVV10 put 18 of 19, mostly of small molecules on silicon and metals, lower against the gas than experiments do, and was off by 0.38 eV on average (76% of their mean size, or 3.7 decades in a rate at 250 °C), and rev-vdW-DF2 by 0.30 eV (59%). A second check judged r²SCAN+rVV10's mean errors by pass marks that we fixed beforehand. Its measurements are mostly of small molecules, and its desorptions mostly of weakly bound ones, near 200 K. The 55 free-energy barriers to desorption from metals were 22% off, mostly too high, which passes, but is no better than guessing one value for all (rev-vdW-DF2 was 30% off, mostly too low, and misses). Without Au and Ag r²SCAN+rVV10's error is 32%, which would miss. The 31 on bare oxides and graphite were 18% off, which passes (rev-vdW-DF2 was 29% off, and misses). The 20 prefactors of desorption were 1.5 decades off, mostly too high, which only just passes, but is no better than guessing one value for all. The 16 free-energy barriers to a first reaction on metals were 26% off, mostly too low, which misses (rev-vdW-DF2 was 26% off, mostly too low, and misses). The 14 free-energy barriers to a layer's decomposition on metals were 51% off, mostly too high, which misses, and is no better than guessing one value for all (rev-vdW-DF2 was 50% off, and misses). The worst was four times too high, in a perfect layer that left its fragments no free site, and 3 more layers gave no value. The 10 chances that a precursor reacts at a collision were 4.2 decades off, too high in 8, which misses, and is no better than guessing one value for all (rev-vdW-DF2 was 4.0 decades off, too high in 8, and misses). About half of those references are our estimates from the dose that saturates a face, whereas the calculation is for its best site. The 12 chances that H₂ or CH₄ reacts at a collision with a metal were 1.6 decades off, too high in 12, which passes (rev-vdW-DF2 was 1.0 decades off, too high in 10, and passes). The 43 full layers' densities were 27% off, which misses. On metals the outcome was right for 42 of 43 molecules that react on heating, and 18 of 27 that leave whole, which misses. Another 5 of its slowest cases hadn't ended. No rate was checked for a precursor of Mo, Ru or Hf, on a native oxide, or for any precursor on a layer. The Ta₂O₅ slab isn't in its lowest form. The values here count from the slab as it was prepared, unless they say otherwise.", "definitions": "Energies are electronic ones, in eV, with no zero-point term. A binding energy, a top and a reaction energy count from the surface and the molecule apart, and are negative where they lie lower. A reaction's top is its highest saddle, or what stands in for one, and its products may lie higher still. Its barrier is that top above the whole molecule's bound state, as it's given. No barrier was searched between that state and the gas or a path's start, so the desorption barrier is taken as the binding's size. A reaction's values are those of the site where its path was followed, and its product may lie lower at another. A table of the fastest reaction's rates takes each method's own fastest at each temperature. A star marks what is bound to the surface, and ·H a molecule or ligand that has taken up a hydrogen.", "rates": {"about": "Rates are by transition-state theory, from each named method's energies on r²SCAN+rVV10's structures, with a value for each temperature. The spread is the range of the methods' logarithms. rev-vdW-DF2 and optB88-vdW are close kin, so their agreement shows little. Gases are ideal, with their translation, rigid rotation, symmetry number and spin. Calculated vibrations are r²SCAN+rVV10's harmonic ones, of the whole molecule and of the surface's light atoms that it engages. A small imaginary one counts as real, and any under 50 cm⁻¹ is raised to that. Estimated vibrations come from a rule of ours, which turns a gas's rigid motions into soft vibrations and is fitted to calculated ones, so their prefactors are only typical ones. On 919 calculated states, most of them outside that fit, it misses the free energy's thermal part by 12% on average (about 13-fold in a rate at 280 °C), and by far more with bulky ligands, so it's shifted to match a like calculated state where there is one. Every site is taken to cover 0.2 nm², to match the calculated one, to ignore its neighbours and to trap each molecule that strikes it while it's empty. Desorption follows from that by detailed balance. “At once” marks a constant over kT/h, about 10¹³ s⁻¹, where this theory fails and no spread is given. A reaction's rate is how fast an unreacted site is converted for good, if that were its only reaction. A product can fall back until its by-product leaves, or until a further step uses it up, which is assumed to take a second. Only the time that a site spends unreacted is counted, so a rate can exceed that step's. The rate includes the wait for a molecule, so it can't exceed the collisions, and methods that all reach that limit may still differ on the barrier. Tunnelling, other conformers and a weakly bound molecule's free gliding are left out, so the spread isn't the whole error. These are single steps on an ideal face, and not rates of growth.", "celsius": [150, 250, 350], "pressures_Pa": {"precursor": 10}}, "surfaces": {"Cu(111)": {"is": "bare Cu(111)", "work_function_eV": {"r²SCAN+rVV10": 4.93}}, "Ta₂O₅": {"is": "amorphous Ta₂O₅ with 4.7 OH per nm²", "note": "This is one patch of 1.3 nm² of one glass, whose sites differ from each other and from other patches'.", "slab's_band_edges_from_the_vacuum_eV": {"r²SCAN+rVV10": {"highest_filled": -6.63, "lowest_empty": -2.87}, "HSE06-D3(BJ)": {"highest_filled": -7.41, "lowest_empty": -2.54}}}}, "precursor_on_the_clean_surfaces": {"Cu(111)": {"cell": "0.88 nm², 64 atoms before the gas, 4×4 k-points and 510 eV", "whole_molecule": {"held_by": "2 bonds between its Hf and the face's Cu and 4 bonds between its Cl and the face's Cu", "shortest_distances_Å": {"its Hf to the face's Cu": 2.65, "its Cl to the face's Cu": 2.46}, "its_most_stretched_bond": "Hf–Cl, by 10%", "bader_charge_of_the_bound_molecule_e": -0.16, "binding_energy_eV": {"r²SCAN+rVV10": -1.17, "rev-vdW-DF2": -0.66, "optB88-vdW": -0.73, "spread": "0.51 eV (44%)"}, "vibrations": "calculated", "desorption": {"log10_prefactor_per_second_at_250_C": 17.7, "log10_rate_constant_per_second": {"r²SCAN+rVV10": [5.0, 7.5, 9.1], "rev-vdW-DF2": [11.0, 12.3, "at once"], "optB88-vdW": [10.2, 11.7, 12.6], "spread": [6.0, 4.8, null]}}}, "fastest_reaction_by_r²SCAN+rVV10_at_250_C": {"equation": "HfCpCl₃ → Hf(C₅H₅)Cl₂* + Cl*", "doubts": ["Some of these results are doubtful; see the notes after them."], "sort": "scission of its Hf–Cl bond", "lengths_at_its_top_Å": {"Hf–Cl, parting": 2.96}, "bader_charge_of_the_gas's_atoms_at_its_end_e": -0.2, "barrier_eV": {"r²SCAN+rVV10": 0.08, "rev-vdW-DF2": 0.09, "optB88-vdW": 0.09, "spread": "0.01 eV"}, "top_eV": {"r²SCAN+rVV10": -1.09, "rev-vdW-DF2": -0.57, "optB88-vdW": -0.64, "spread": "0.52 eV (48%)"}, "reaction_energy_eV": {"r²SCAN+rVV10": -1.33, "rev-vdW-DF2": -0.76, "optB88-vdW": -0.83, "spread": "0.57 eV (43%)"}, "vibrations": "calculated", "log10_prefactor_per_second_at_250_C": 12.6, "notes_on_the_results": {"doubts": ["By r²SCAN+rVV10 at 250 °C its product mostly falls back, so its rate rests on the assumed further step, and would be higher if that is quicker, as when its parts move apart on the metal or one of them desorbs."]}}, "log10_rate_of_the_fastest_reaction_per_site_per_second": {"r²SCAN+rVV10": [1.2, -1.6, -3.5], "rev-vdW-DF2": [-5.5, -7.1, -8.1], "optB88-vdW": [-4.8, -6.5, -7.6], "spread": [6.7, 5.5, 4.6]}, "other_reactions": [{"equation": "HfCpCl₃ → HfCl₃* + C₅H₅*", "r²SCAN+rVV10": {"top_eV": -0.15, "reaction_energy_eV": -1.06}, "notes_on_the_results": {"doubts": ["At 250 °C its product mostly falls back."]}}]}, "Ta₂O₅": {"cell": "1.27 nm², 102 atoms before the gas, 1×1 k-points and 540 eV", "doubts": ["Some of these results are doubtful; see the notes after them."], "whole_molecule": {"held_by": "1 bond between its Hf and the face's O and 4 hydrogen bonds between its Cl and the face's H", "shortest_distances_Å": {"its Hf to the face's O": 1.99, "its Cl to the face's H": 1.95}, "its_most_stretched_bond": "Hf–Cl, by 10%", "bader_charge_of_the_bound_molecule_e": -0.07, "binding_energy_eV": {"r²SCAN+rVV10": -2.05, "rev-vdW-DF2": -1.81, "optB88-vdW": -2.02, "HSE06-D3(BJ)": -2.22, "ωB97M-V": -2.07, "spread": "0.41 eV (20%)"}, "vibrations": "calculated", "desorption": {"log10_prefactor_per_second_at_250_C": 18.8, "log10_rate_constant_per_second": {"r²SCAN+rVV10": [-4.2, 0.3, 3.2], "rev-vdW-DF2": [-1.3, 2.5, 5.1], "optB88-vdW": [-3.8, 0.6, 3.5], "HSE06-D3(BJ)": [-6.2, -1.4, 1.8], "ωB97M-V": [-4.4, 0.1, 3.1], "spread": [4.9, 3.9, 3.3]}}}, "fastest_reaction_by_r²SCAN+rVV10_at_250_C": {"equation": "O–H* + HfCpCl₃ → O–Hf(C₅H₅)Cl₂* + HCl", "sort": "exchange of its Cl with the face's O–H", "lengths_at_its_top_Å": {"O–H, parting": 1.32, "H–Cl, forming": 1.48, "Hf–O, forming": 1.96}, "barrier_eV": {"r²SCAN+rVV10": 1.01, "rev-vdW-DF2": 0.95, "optB88-vdW": 0.88, "HSE06-D3(BJ)": 0.96, "ωB97M-V": 1.06, "spread": "0.18 eV (18%)"}, "top_eV": {"r²SCAN+rVV10": -1.04, "rev-vdW-DF2": -0.87, "optB88-vdW": -1.14, "HSE06-D3(BJ)": -1.27, "ωB97M-V": -1.01, "spread": "0.40 eV (38%)"}, "reaction_energy_with_the_by_product_in_the_gas_eV": {"r²SCAN+rVV10": -0.77, "rev-vdW-DF2": -0.67, "optB88-vdW": -0.91, "HSE06-D3(BJ)": -1.03, "ωB97M-V": -0.87, "spread": "0.36 eV (47%)"}, "desorption_barrier_of_the_by_product_eV": {"r²SCAN+rVV10": 0.53, "rev-vdW-DF2": 0.48, "optB88-vdW": 0.54, "HSE06-D3(BJ)": 0.56, "ωB97M-V": 0.48, "spread": "0.08 eV (15%)"}, "vibrations": "calculated and estimated", "log10_prefactor_per_second_at_250_C": 12.6}, "log10_rate_of_the_fastest_reaction_per_site_per_second": {"r²SCAN+rVV10": [2.2, 3.9, 4.0], "rev-vdW-DF2": [3.2, 4.0, 4.0], "optB88-vdW": [3.8, 4.1, 4.1], "HSE06-D3(BJ)": [3.0, 4.0, 4.0], "ωB97M-V": [1.9, 3.7, 4.0], "spread": [1.9, 0.4, 0.1]}, "other_reactions": [{"equation": "HfCpCl₃ → Hf(C₅H₅)Cl₂* + Cl*", "doubts": ["Some of these results are doubtful; see the notes after them."], "r²SCAN+rVV10": {"top_eV": -1.05, "reaction_energy_eV": -1.68}, "notes_on_the_results": {"doubts": ["At 250 °C its product mostly falls back.", "Its saddle is very loose, or another motion's."]}}, {"equation": "O–H* + HfCpCl₃ → O–HfCl₃* + CpH", "r²SCAN+rVV10": {"top_eV": -0.69, "reaction_energy_with_the_by_product_in_the_gas_eV": -0.63, "the_same_with_the_product_settled_to_a_lower_form_which_the_rates_do_not_use_eV": -1.37}}], "notes_on_the_results": {"doubts": ["One of the face's protons moved to, or well towards, another atom under the bound molecule. The binding includes that, and no barrier to it was searched for."]}}}, "comparison": {"about": "These are calculated steps on ideal slabs, and no forecast of whether or where a film grows, even where the methods agree. A rule that we built on such steps called 22 of 50 published cases of selective deposition rightly (44%), where always saying “no selectivity” gets 25. What follows comes from the same states as the rates above. The precursor's uptake is how often an empty site gains it for at least a second. Where the bound molecule stays that long, every collision is assumed to count, less any that a calculated saddle before that state turns back. Otherwise it's the collisions times the chance of its likeliest reaction that leaves its central atom there. It has a range where a product can fall back or carry that atom off, or where the whole molecule, if it ignored its neighbours, would fill most sites but leaves within a second, as the further step that uses that state up takes a second or no time. Where r²SCAN+rVV10 has a by-product leave within that second, its calculated exit is the further step, and gives no range.", "log10_of_the_precursor's_uptake_on_Cu(111)_over_that_on_Ta₂O₅": {"r²SCAN+rVV10": ["-2.9 to 0.0", "-5.7 to 0.0", "-7.6 to 0.0"], "rev-vdW-DF2": ["-9.6 to -0.1", "-11.2 to -0.6", "-12.2 to -1.2"], "optB88-vdW": ["-8.9 to 0.0", "-10.6 to -0.3", "-11.7 to -0.8"], "spread": [6.7, 5.5, 4.6]}, "at_250_C": "By r²SCAN+rVV10, on Cu(111) the precursor is taken up by reacting (HfCpCl₃ → Hf(C₅H₅)Cl₂* + Cl*), at about 10^-2 s⁻¹, or at about 10^4 s⁻¹ if that product, which can fall back, is used up at once. On Ta₂O₅ the precursor is taken up by reacting (O–H* + HfCpCl₃ → O–Hf(C₅H₅)Cl₂* + HCl), at about 10^4 s⁻¹. Its calculated uptake is left undecided between the two by all 3 methods."}, "run_times": {"about": "Measured hours of all the calculations that this pair draws on, most of which other records share. A card is a GPU.", "programs": ["dft", "dft", "PET-MAD-S 1.6.0", "dft-python", "simple-dftd3 1.7"], "r²SCAN+rVV10": {"core_hours": 484.29}, "rev-vdW-DF2": {"core_hours": 28.3}, "optB88-vdW": {"core_hours": 22.02}, "HSE06-D3(BJ)": {"core_hours": 55.64, "card_hours": 0.01}, "ωB97M-V": {"core_hours": 193.36, "card_hours": 0.02}, "searches, and other runs": {"core_hours": 183.64, "card_hours": 0.13}}}